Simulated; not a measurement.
{"formula": "YRu2", "space_group": "Fd-3m", "property": "relaxed structure and formation energy", "method": {"name": "r²SCAN", "program": "dft", "known_error": "On alloys and other crystals with few anions or none in our tests, it missed measured formation enthalpies by 0.05 eV per atom and volumes by 1.5% on average. Its competing phases and elements may have used any of our builds. Put on one zero, their energies agreed within 0.13 meV per atom in nine of ten, but about one magnetic run in fifty ended in another state."}, "notes": ["A learned potential took the relaxation's first steps, and DFT finished it. No distortion of lower symmetry was looked for, except any that an order of spins or orbitals brings, so the crystal may be unstable against one.", "The hull is built from a list of measured and predicted phases of these elements, in the same method. Most of those were relaxed by a learned potential and then loosely by DFT, which in a few left the potential's cell as it was.", "In our tests the cohesive energies of 22 transition metals missed by 0.4 eV per atom on average, and a compound carries its elements' errors in proportion.", "The states at the Fermi level are averaged over about 0.1 eV.", "The formation energy is relative to hcp Y (ferromagnetic in r²SCAN, unlike the real metal; the moments lower that metal by about 40 meV per Y atom) and hcp Ru."], "caution": "Some of these results are doubtful; see the notes after them.", "structure": {"origin_choice": 2, "cell": {"a": 7.511}, "sites": [["Y", "8a", 0.125, 0.125, 0.125], ["Ru", "16d", 0.5, 0.5, 0.5]], "relaxed_in": "r²SCAN", "before_relaxation": {"source": "a calculated one from the Open Quantum Materials Database", "space_group": "Fd-3m", "origin_choice": 2, "cell": {"a": 7.528}, "sites": [["Y", "8a", 0.125, 0.125, 0.125], ["Ru", "16d", 0.5, 0.5, 0.5]]}}, "values": {"formation_energy_eV_per_atom": -0.287, "energy_above_hull_meV_per_atom": 27, "cohesive_energy_eV_per_atom": 5.86, "band_gap_eV": 0.0, "states_at_fermi_level_per_eV_per_atom": 0.86, "unenhanced_sommerfeld_coefficient_mJ_per_K2_per_mol_of_atoms": 2.03, "density_g_per_cm3": 9.12, "volume_Å3_per_atom": 17.66, "magnetic_order": "ferromagnetic", "kind_of_order_is_decided_in_this_method": false, "net_moment_μB_per_formula_unit": 0.32, "dimensions_of_bonding": 3, "is_polar": false, "nearest_neighbours_Å": {"Ru–Ru": 2.66, "Y–Ru": 3.11}, "neighbours": {"Y": "12 Ru at 3.11 Å and 4 Y at 3.25 Å", "Ru": "6 Ru at 2.66 Å and 6 Y at 3.11 Å [icosahedron]"}, "lowest_mixture_of_other_formulas": [{"formula": "YRu", "space_group": "Pm-3m", "share_of_atoms": 0.667, "formation_energy_eV_per_atom": -0.287, "structure_is_by_analogy": true}, {"formula": "Ru", "share_of_atoms": 0.333}], "energy_above_that_mixture_meV_per_atom": -95}, "measured": ["Measured on Ru2Y (C14, P63/mmc): band gap 0 eV (a metal, no gap)."], "notes_on_the_results": {"notes": ["The crystal lies 27 meV per atom above another structure of this formula, one from the Materials Project in space group P6_3/mmc. That structure has a formation energy of −0.314 eV per atom and 17.6 Å³ per atom, and is listed with 12 atoms in its primitive cell. On its own mesh of k-points, that structure's gap is zero in r²SCAN. The Materials Project or the COD lists a sample in that space group.", "The relaxed crystal is itself among the listed phases, one built by analogy with a form of GdRu₂.", "The magnetic order is undecided, since the lowest states are too close to rank with confidence. DFT often gives a metal weak moments that the real one lacks, so this one's may not be real."]}, "run_times": {"relaxation_and_ground_state": ["The learned potential PET-MAD, first guess at the structure, which DFT may not use (6 atoms): 20 s on 4 vCPUs (AMD EPYC).", "r²SCAN single point, 11 runs: from 4 s (6 atoms, 7×7×7 k-mesh, light settings) to 76 s (12 atoms, 216 k-points, spin-polarised, light settings) on 4 vCPUs, summing to 3.8 min.", "r²SCAN single point (12 atoms, 512 k-points, spin-polarised): 53 s on 16 vCPUs (Intel Xeon).", "r²SCAN relaxation (6 atoms, 7×7×7 k-mesh, spin-polarised, 4 steps): 7 s on 4 vCPUs (Intel Xeon).", "r²SCAN single point with band energies (6 atoms, 1,024 k-points, bands at 83 k-points, spin-polarised): 14 s on 4 vCPUs (Intel Xeon).", "Together these used 32 vCPU-minutes."]}}